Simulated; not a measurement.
{"formula": "CoPtTe4", "space_group": "P2/m", "property": "surface energy and work function", "of": {"face": "(1 0 0)", "termination": "2 Te, with CoPt at 1.32 Å beneath it as cut"}, "method": {"name": "r²SCAN+rVV10 on a slab", "program": "dft", "known_error": "In our r²SCAN tests, work functions were 0.2 eV too low on average and up to 0.7 (37 faces of 16 crystals), and five elements' mean surface energies within 21% of measurement; compounds' are untested."}, "notes": ["The surface stress is rough: in our test on one face of a metal, it went from 0.8 to 1.9 N/m with the mesh and the thickness.", "Layers, chains or molecules can stay where the learned potential left them, with forces under the limit, so the outer atoms' moves are unsure.", "The cut breaks no bond between nearest neighbours.", "The slab is bare and stoichiometric. A learned potential (PET-OMat) chose its cut and starting positions, from which r²SCAN+rVV10 relaxed it. A reconstruction may have been missed, and no other thickness was tried.", "The values leave out spin–orbit coupling."], "structure": {"cell": {"a": 5.35, "b": 3.91, "c": 6.814, "beta": 90.34}, "sites": [["Co", "1a", 0, 0, 0], ["Pt", "1f", 0, 0.5, 0.5], ["Te", "2m", 0.2502, 0, 0.319], ["Te", "2n", 0.2424, 0.5, 0.8474]], "relaxed_in": "r²SCAN+rVV10", "starting_structure": "a calculated one from the Alexandria database", "slab": {"atoms": 18, "thickness_A": 16.0, "surface_cell": {"a": 3.91, "b": 6.81, "gamma": 90.0}}}, "values": {"surface_energy_J_per_m2": 0.33, "cleavage_energy_meV_per_A2": 41.4, "work_function_eV": 5.01, "tensile_surface_stress_averaged_over_directions_N_per_m": 1.1, "outer_atoms_move_out_from_slab_middle_A": {"Te": 0.03}}, "ground_state": {"method": "r²SCAN+rVV10", "program": "dft", "energy_above_hull_meV_per_atom": 7, "magnetic_order": "none"}, "run_times": {"this_property": ["The learned potential PET-OMat, first guess at the structure, which DFT may not use (6 atoms): 7 s on 4 vCPUs (Intel Xeon).", "The learned potential PET-OMat, screening and relaxations of candidate slabs, 2 runs (at most 112 atoms): 86 s (1 face) and 2.5 min (13 faces) on 16 vCPUs (AMD EPYC).", "r²SCAN+rVV10 relaxation in a fixed cell, 2 runs (cell with vacuum): 23 s (18 atoms, 60 k-points, 4 steps) and 1.8 min (24 atoms, 50 k-points, 6 steps) on 16 vCPUs (Intel Xeon).", "r²SCAN+rVV10 single point, 4 runs: from 19 s (6 atoms, 1,568 k-points) to 87 s (24 atoms, 98 k-points, cell with vacuum) on 16 vCPUs, summing to 2.9 min.", "Together these used 2.4 vCPU-hours.", "These runs were for 2 cuts of its faces together."]}}